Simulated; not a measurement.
{"formula": "C5H6AgN3O2", "space_group": "Fdd2", "property": "band gap under pressure", "method": {"name": "r²SCAN+rVV10, from cells of slightly less and more volume with the shape and atoms relaxed, at 0 K", "program": "dft", "known_error": "In our tests of r²SCAN on nine mostly stiff crystals without moments, the gap's dE/d ln V was on average 1.0 eV from the measured one and its dE/dP 7 meV per GPa, though a soft crystal's error per GPa can be many times that."}, "notes": ["Its molecules, chains or layers are only weakly bound to one another, so the modulus, and any slope per GPa, is rough.", "The remaining notes are on the crystal's structure and ground state.", "r²SCAN+rVV10 puts Cu's and Ag's filled d levels too high, so such a compound's gap is typically 0.6 to 1.1 eV too narrow, and can close."], "structure": {"cell": {"a": 28.34, "b": 29.376, "c": 3.558}, "sites": [["Ag", "16b", 0.0045, 0.1263, -0.0015], ["C", "16b", 0.0633, 0.2353, 0.1324], ["C", "16b", 0.0665, 0.3131, 0.9343], ["C", "16b", 0.0926, 0.3548, 0.8315], ["C", "16b", 0.1122, 0.0149, 0.6066], ["C", "16b", 0.1113, 0.1132, 0.7018], ["O", "16b", 0.0227, 0.3151, 0.9764], ["O", "16b", 0.0875, 0.4251, 0.5844], ["N", "16b", 0.0679, 0.388, 0.6582], ["N", "16b", 0.0736, 0.1197, 0.8148], ["N", "16b", 0.0901, 0.274, 0.9911], ["H", "16b", 0.0375, 0.2468, 0.3375], ["H", "16b", 0.0441, 0.2183, 0.9051], ["H", "16b", 0.0877, 0.211, 0.2582], ["H", "16b", 0.0865, 0.0151, 0.8348], ["H", "16b", 0.1021, 0.0398, 0.3959], ["H", "16b", 0.1116, 0.4811, -0.0203]], "relaxed_in": "r²SCAN+rVV10", "starting_structure": "a measured one from the Crystallography Open Database"}, "values": {"gap_slope_with_pressure_meV_per_GPa": -124, "gap_slope_with_log_volume_eV": 2.02, "least_direct_gap_slope_with_log_volume_eV": 2.02, "hydrostatic_bulk_modulus_GPa": 16.3}, "ground_state": {"method": "r²SCAN+rVV10", "program": "dft", "energy_above_hull_meV_per_atom": 398, "band_gap_eV": 1.8, "magnetic_order": "none"}, "notes_on_the_results": {"notes": ["With 2% less and more volume (steps of 0.02 in ln V), and the shape and atoms relaxed, the pressure changes by +0.35 and −0.31 GPa, which is a bulk modulus of 16.3 GPa. Each 1% of volume changes a by −0.04%, b by 0.49% and c by 0.55%.", "The r²SCAN+rVV10 gap changes by −41 meV when squeezed and by +39 meV when stretched, so dE/d ln V is 2.02 eV and dE/dP is −123.7 meV per GPa.", "The gap stays direct, so the least direct gap has nearly the same slope.", "The remaining notes are on the crystal's structure and ground state.", "Its volume ends 5% smaller than in the measured structure from which it began. The calculation leaves out thermal and zero-point expansion."]}, "run_times": {"this_property": ["r²SCAN+rVV10 relaxation in a fixed cell, 8 runs (68 atoms, 96 k-points): from 64 s (4 steps) to 5.8 min (8 steps) on 16 vCPUs, summing to 28 min.", "r²SCAN+rVV10 single point with band energies, 3 runs (68 atoms, 20 k-points, bands at 15 k-points): 27 to 45 s each on 16 vCPUs, summing to 1.7 min.", "Together these used 7.9 vCPU-hours."]}}